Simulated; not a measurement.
{"formula": "Sr2Al3Si", "space_group": "R-3m", "property": "Bader charges", "method": {"name": "r²SCAN, with Bader's analysis of the density", "program": "our DFT code", "known_error": "In our tests on over 100 crystals, our DFT code's and VASP's mean charges of an element differed by 0.01 e in the median, and by about 0.3 e at most, in perchlorates, where our DFT code's match a calculation with all the electrons."}, "notes": ["A Bader charge is not an oxidation state: in a salt it's usually smaller, and in an alloy it also counts how the atoms share the space.", "Our own script averages the atoms' charges, and gives any maximum of the density on a bond between two like atoms of a non-metal or metalloid to those atoms.", "Electrons between the atoms, as in an electride, count as an atom's unless the density has a maximum there."], "structure": {"cell": {"a": 5.666, "c": 14.505}, "sites": [["Sr", "6c", 0, 0, 0.3735], ["Al", "9d", 0.5, 0, 0.5], ["Si", "3a", 0, 0, 0]], "relaxed_in": "r²SCAN", "starting_structure": "a guess, made by putting other elements into a known structure and scaling its cell"}, "values": {"mean_charges_e": {"Sr": 1.22, "Al": -0.26, "Si": -1.66}, "mean_basin_volumes_Å3": {"Sr": 18.9, "Al": 22.1, "Si": 30.3}}, "ground_state": {"method": "r²SCAN", "program": "our DFT code", "energy_above_hull_meV_per_atom": 97, "magnetic_order": "none"}, "notes_on_the_results": {"notes": ["The remaining notes are on the crystal's structure and ground state.", "Another structure of this formula, one from Alexandria in space group Pmm2, lies 83 meV per atom below the crystal."]}, "run_times": {"this_property": ["Our DFT code, r²SCAN single point with Bader charges (6 atoms, 9×9×9 k-mesh): 8 s on 4 vCPUs (AMD EPYC)."]}}